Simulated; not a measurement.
{"formula": "Pd4AgS", "space_group": "C2/c", "property": "optical response and colour of a metal", "method": {"name": "r²SCAN", "program": "dft", "known_error": "In our tests on 21 metals, its reflectance near 633 nm missed the measured one by 4 percentage points in the median, but by 19 to 28 in copper, TiN and AuAl₂, and in an earlier test by 38 in VN."}, "notes": ["The spectrum is that of independent particles, without local fields or spin–orbit coupling. The free electrons' damping isn't calculated, but taken as 0.1 eV. The transitions between bands are smeared by 0.1 eV, and their lifetimes, which would smooth peaks and dips, are left out.", "A reflectance is a flat surface's at normal incidence, and the colour is that of its mirror reflection in daylight. They and ε are means over polarisations. The film is free-standing and has that mean ε, and the sunlight is AM1.5G. The sphere is far smaller than the wavelength, and a value for a range is a mean over photon energy.", "The lowest plasmon is taken as the first energy at which ε₁ rises through zero with an ε₂ under 2, or under 5 if that zero is sharp."], "structure": {"cell": {"a": 13.428, "b": 5.316, "c": 5.484, "beta": 101.73}, "sites": [["Pd", "8f", 0.0885, 0.0849, 0.9368], ["Pd", "8f", 0.1774, 0.3861, 0.6057], ["Ag", "4e", 0, 0.4049, 0.25], ["S", "4c", 0.25, 0.25, 0]], "relaxed_in": "r²SCAN", "starting_structure": "a calculated one from the Alexandria database"}, "values": {"unscreened_plasma_energy_of_free_electrons_eV": 3.61, "least_unscreened_plasma_energy_over_polarisations_eV": 3.53, "polarisation_of_plasmon_and_onset": "none, as they are those of the mean ε", "lowest_plasmon_eV": null, "interband_onset_eV": null, "reflectance_percent": {"450 nm": 51, "550 nm": 52, "633 nm": 53, "650 nm": 53}, "permittivity_at_633_nm": {"ε1": -0.28, "ε2": 19}, "interband_ε2": {"0.5 eV": 51, "0.75 eV": 38, "1 eV": 31, "1.25 eV": 24, "1.5 eV": 21, "2 eV": 19, "3 eV": 12, "5 eV": 6.1}, "plasmonic_quality_−ε1/ε2_at_633_nm": 0.01, "colour_CIELAB": {"L*": 78, "a*": 0, "b*": 1, "C*": 1}, "sunlight_absorbed_by_an_opaque_piece_percent": 43, "daylight_through_a_10_nm_film_percent": 25, "width_of_hyperbolic_range_eV": 0.0, "absorption_of_a_small_sphere_in_water_um2_per_um3": {"400 to 700 nm": 17, "700 to 1350 nm": 6.0}, "mean_interband_ε2_from_800_to_2500_nm": 31}, "ground_state": {"method": "r²SCAN", "program": "dft", "energy_above_hull_meV_per_atom": 78, "magnetic_order": "none"}, "notes_on_the_results": {"notes": ["The free electrons' plasma energy is 3.61 eV (3.7 nearly perpendicular to the bc plane, 3.6 along b and 3.5 at 7° from c). The mean ε₁ first rises through zero at 1.68 eV, but with an ε₂ of 21 that is too damped to count as a plasmon. The mean ε has no plasmon up to 24 eV.", "The mean ε₂ of the transitions between bands is already over 1 at 0.3 eV, the lowest energy that is looked at, so no onset is given.", "At 633 nm, by axis, ε is −2.5 + 20i at 16° from a, −0.05 + 19i at 28° from c and 1.7 + 18i along b. Depending on the polarisation, the reflectance runs from 51 to 57%, a contrast of 6 points.", "The absorption of a small sphere of it in water has no strong, clear peak between 0.5 and 5 eV, but rises to 80 μm² per μm³ by 5 eV. The sphere's plasmon needs ε₁ near −3.5 and a small ε₂.", "From 1.38 eV to 2.44 eV, ε₁ is negative for one polarisation and positive for another, and that is the widest of several such stretches. But to count as hyperbolic it has to be larger in size than ε₂ in both, and no such range is 0.05 eV wide. Within that stretch it comes nearest at 2.16 eV, where ε is −3.7 + 20i nearly perpendicular to the bc plane and 2.7 + 18i along b."]}, "run_times": {"this_property": ["r²SCAN single point with independent-particle optics (12 atoms, 360 k-points, 180-point k-mesh for the optics, 198 bands, k·p interpolation between the k-points): 2.7 min on 16 vCPUs (Intel Xeon)."]}}